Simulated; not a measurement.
{"formula": "Ta4RuRh5", "space_group": "P-1", "property": "relaxed structure and formation energy", "method": {"name": "r²SCAN", "program": "dft", "known_error": "On alloys and other crystals with few anions or none in our tests, it missed measured formation enthalpies by 0.05 eV per atom and volumes by 1.5% on average. Its competing phases and elements may have used any of our builds. Put on one zero, their energies agreed within 0.13 meV per atom in nine of ten, but about one magnetic run in fifty ended in another state."}, "notes": ["A learned potential took the relaxation's first steps, and DFT finished it. No distortion of lower symmetry was looked for, except any that an order of spins or orbitals brings, so the crystal may be unstable against one.", "The values with spin–orbit coupling rest on a further run, with no atom moved. All the others leave it out.", "The hull is built from a list of measured and predicted phases of these elements, in the same method. Most of those were relaxed by a learned potential and then loosely by DFT, which in a few left the potential's cell as it was.", "In our tests the cohesive energies of 22 transition metals missed by 0.4 eV per atom on average, and a compound carries its elements' errors in proportion.", "The states at the Fermi level are averaged over about 0.1 eV.", "A label such as Ta1 counts that element's sites, in the structure's order.", "The formation energy is relative to bcc Ta, hcp Ru and fcc Rh.", "Our list of phases has no other structure of this formula, so none was compared."], "values": {"formation_energy_eV_per_atom": -0.525, "energy_above_hull_meV_per_atom": 46, "cohesive_energy_eV_per_atom": 7.06, "band_gap_eV": 0.0, "states_at_fermi_level_per_eV_per_atom": 0.72, "unenhanced_sommerfeld_coefficient_mJ_per_K2_per_mol_of_atoms": 1.7, "density_g_per_cm3": 14.5, "volume_Å3_per_atom": 15.34, "magnetic_order": "none", "formation_energy_with_spin_orbit_eV_per_atom": -0.53, "band_gap_with_spin_orbit_eV": 0.0, "states_at_fermi_level_with_spin_orbit_per_eV_per_atom": 0.71, "dimensions_of_bonding": 3, "is_polar": false, "nearest_neighbours_Å": {"Ta–Ru": 2.6, "Ta–Rh": 2.63}, "neighbours": {"Ta1": "1 Ru at 2.60 Å, 8 Rh at 2.63 to 3.02 Å and 3 Ta (1 at 2.96, 1 at 3.06 and 1 at 3.08 Å) [cuboctahedron]", "Ta2": "7 Rh at 2.64 to 2.89 Å, 2 Ru at 2.66 and 2.91 Å and 3 Ta (1 at 2.96, 1 at 3.06 and 1 at 3.08 Å) [cuboctahedron]", "Ru": "6 Ta (2 at 2.60, 2 at 2.66 and 2 at 2.91 Å) and 6 Rh (2 at 2.77 and 4 at 2.88 Å) [cuboctahedron]", "Rh1": "4 Ta (2 at 2.64 and 2 at 2.65 Å), 2 Ru at 2.77 Å and 6 Rh (2 at 2.78, 2 at 2.80 and 2 at 2.84 Å) [cuboctahedron]", "Rh2": "7 Ta at 2.70 to 3.02 Å, 4 Rh at 2.82 to 2.87 Å and 1 Ru at 2.88 Å", "Rh3": "6 Ta at 2.63 to 2.89 Å, 5 Rh at 2.78 to 2.98 Å and 1 Ru at 2.88 Å [cuboctahedron]"}, "lowest_mixture_of_other_formulas": [{"formula": "TaRh2", "space_group": "I4_1/amd", "share_of_atoms": 0.72, "formation_energy_eV_per_atom": -0.633, "structure_is_from": "our own calculations"}, {"formula": "TaRu", "space_group": "P2/m", "share_of_atoms": 0.2, "formation_energy_eV_per_atom": -0.429, "structure_is_from": "our own calculations"}, {"formula": "Ta3Rh", "space_group": "Pm-3n", "share_of_atoms": 0.08, "formation_energy_eV_per_atom": -0.364, "structure_is_by_analogy": true}], "energy_above_that_mixture_meV_per_atom": 46}, "structure": {"cell": {"a": 4.722, "b": 5.543, "c": 6.395, "alpha": 75.57, "beta": 73.67, "gamma": 77.04}, "sites": [["Ta", "2i", 0.1902, 0.3109, 0.6329], ["Ta", "2i", 0.3623, 0.1282, 0.1902], ["Ru", "1a", 0, 0, 0], ["Rh", "1c", 0, 0.5, 0], ["Rh", "2i", 0.2261, 0.8175, 0.5896], ["Rh", "2i", 0.3922, 0.5962, 0.211]], "relaxed_in": "r²SCAN", "before_relaxation": {"source": "a calculated one from the Alexandria database", "space_group": "P-1", "cell": {"a": 4.766, "b": 5.58, "c": 6.422, "alpha": 75.77, "beta": 73.86, "gamma": 76.76}, "sites": [["Ta", "2i", 0.1897, 0.3099, 0.6299], ["Ta", "2i", 0.3652, 0.1245, 0.191], ["Ru", "1a", 0, 0, 0], ["Rh", "1c", 0, 0.5, 0], ["Rh", "2i", 0.2223, 0.8145, 0.591], ["Rh", "2i", 0.3941, 0.5971, 0.2092]]}}, "notes_on_the_results": {"notes": ["No lower state came from starting with parallel or opposed spins."]}, "run_times": {"relaxation_and_ground_state": ["The learned potential PET-MAD, first guess at the structure, which DFT may not use (10 atoms): 9 s on 4 vCPUs (Intel Xeon).", "r²SCAN single point (10 atoms, 60 k-points, spin-polarised): 19 s on 4 vCPUs (AMD EPYC).", "r²SCAN single point, 11 runs: from 6 s (10 atoms, 240 k-points, light settings) to 25 s (20 atoms, 120 k-points, spin-polarised, light settings) on 16 vCPUs (AMD EPYC), summing to 3.0 min.", "r²SCAN relaxation, 2 runs (10 atoms): 18 s (240 k-points, 7 steps) and 30 s (616 k-points, 4 steps) on 16 vCPUs (AMD EPYC).", "r²SCAN single point with band energies (10 atoms, 294 k-points, bands at 724 k-points): 26 s on 16 vCPUs (AMD EPYC).", "r²SCAN single point with density of states (10 atoms, 120 k-points, 960-point k-mesh for the density of states): 12 s on 16 vCPUs (AMD EPYC).", "r²SCAN+SOC single point with density of states (10 atoms, 120 k-points, 960-point k-mesh for the density of states): 61 s on 16 vCPUs (AMD EPYC).", "Together these used 89 vCPU-minutes."]}}